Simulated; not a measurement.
{"material": "amorphous SiO₂/largely crystalline HfO₂ with an oxide layer of 50% In and 50% Sr", "family": "dipole layers between amorphous silica and largely crystalline hafnia", "design": {"dopant": "Sr", "codopant": "In", "share": 50}, "added_cations_1e14_per_cm2": {"In": 3.63, "Sr": 3.63}, "method": "Learned potentials made this structure. NEP89 quenched the two films, and PET-MAD relaxed them, and then, with every mass set to 25 u, melted the middle of the stack at 5000 K, held it at 3200 K for 4.5 ps, cooled it to 1400 K in 9 ps and then to 100 K, and relaxed it. r²SCAN at 500 eV (PAW, Γ point, dipole correction) then relaxed it for up to 12 steps, towards 0.12 eV/Å. Atoms tagged 0 stayed where the potentials put them, and those tagged 2 moved as one body. The undoped stacks' and crystalline oxides' values were calculated beforehand in the DFT code, with the same PAW files. A threshold shift is the vacuum step of a blank, which is the same stack with a layer of HfO₂, less this stack's.", "check_against_measurements": "This method missed its check: for six elements, differences between mean shifts were 0.32 V off, where 0.25 was allowed and predicting no change gives 0.44. That supports a large change's direction, and not its size. The other quantities are unchecked. No measured shift was compared for In. Measured with Sr alone, in other stacks: the most negative of five caps of unknown dose (Kirsch et al., Applied Physics Letters, 2008), whose shifts were 0.25 to 0.6 V in size (Sivasubramani et al., VLSI Symposium 2007).", "limits": "There is no silicon channel, gate metal or fixed charge, and the layer was put at the interface by hand. The potentials have no explicit long-range electrostatics. PET-MAD's energies favour large dipoles more than r²SCAN's do, so it probably exaggerates differences between layers. The slab's free faces can set its gap. The melt's height is fixed by an assumed volume for each oxide, which the added thickness mostly repeats.", "note": "This is one small glass. Its step scatters from glass to glass by 0.6 to 1.2 V, depending on the layer, so only the mean of many is a prediction. A state's shares are as the DFT code divides it among the atoms, and another division would give other shares.", "zero_of_the_shifts": "The blank only adds HfO₂ to HfO₂, which should shift nothing, yet its vacuum step lies 0.26 ± 0.05 V from that of the stack with no layer, for an unknown cause. So the zero of these shifts is unsure by about that much, and those from the blank were mostly more negative than the measured ones.", "threshold_shift_of_all_cells_V": {"mean": -0.814, "standard_error": 0.07, "cells": 127, "mean_from_the_stack_with_no_layer": -0.549}, "r2SCAN": {"vacuum_step_hafnia_less_silica_eV": -1.044, "slab_gap_eV": 3.78, "highest_filled_state_shares": {"O": 0.96, "Si": 0.0, "Hf": 0.04, "Sr": 0.0, "In": 0.0}, "lowest_empty_state_shares": {"O": 0.58, "Si": 0.06, "Hf": 0.05, "Sr": 0.04, "In": 0.28}, "threshold_shift_V": 0.277, "largest_force_left_eV_per_angstrom": 0.155, "dopants": {"In": {"effective_coordination_number": 4.81, "oxygen_bond_angstrom": 2.121, "share_of_its_oxygens_on_Si": 0.63, "share_of_its_oxygens_on_Hf": 0.42}, "Sr": {"effective_coordination_number": 5.67, "oxygen_bond_angstrom": 2.565, "share_of_its_oxygens_on_Si": 0.55, "share_of_its_oxygens_on_Hf": 0.5}}, "Si_O_Si_bridges": 42, "oxygens_on_one_Si": 13, "O_O_bonds": 0}, "structure_from_the_learned_potentials": {"cell_angstrom": [10.5, 10.5, 29.0], "elements": "O Si Si O O Si Si O O Si O O O O O O Si Si O O O O O Si O O O O O Si O O Si Si Si O O O O O Si O Si O O Si O Si O O O O O O Si Si Si O Si O Si O O O O O Si Si Si O O O O O Hf O O O O O Hf O Hf O Hf O O O O Hf O O O O O Hf O Hf Hf O Hf O O Hf Hf O O O O Hf O O Hf O O Hf Hf O Hf Hf O Hf Hf O O O Hf O O O O Hf O Hf O O Hf Hf O O O O O O Sr In O O In O Sr O O O O O Sr In Sr O O In", "tags": "100010010110110111110011000011111010011100101100100110011100101100100111222212212121221211222221122221211212112212211212111111212112211222111111111111111111111111", "positions_angstrom": [[9.834, 3.822, 13.033], [0.858, 0.258, 6.524], [0.683, 7.931, 6.176], [0.767, 7.976, 7.806], [2.558, 8.582, 14.323], [5.648, 7.048, 6.431], [1.409, 3.101, 6.589], [5.137, 5.327, 12.64], [6.904, 7.275, 5.379], [10.259, 10.201, 15.496], [10.5, 5.623, 11.66], [8.52, 2.298, 8.052], [10.255, 8.724, 16.266], [2.42, 0.046, 12.442], [2.857, 6.079, 7.896], [4.371, 0.262, 10.661], [5.595, 5.573, 14.243], [2.764, 0.215, 10.85], [8.928, 7.415, 11.229], [1.389, 6.765, 10.019], [10.346, 3.455, 6.331], [1.143, 9.414, 5.642], [6.651, 8.96, 15.289], [0.102, 7.437, 10.923], [4.306, 6.373, 5.775], [8.108, 4.556, 6.83], [7.948, 8.412, 7.463], [8.141, 2.042, 5.579], [0.749, 8.055, 12.253], [7.645, 2.572, 9.44], [8.134, 4.907, 11.384], [4.412, 7.804, 12.468], [5.008, 6.575, 11.581], [8.178, 8.204, 5.842], [5.978, 0.166, 10.521], [1.36, 10.481, 8.047], [1.685, 6.778, 5.648], [2.177, 1.692, 10.435], [6.366, 9.456, 9.472], [1.544, 5.546, 13.839], [8.206, 0.493, 6.132], [6.148, 6.028, 7.579], [9.536, 3.983, 11.375], [6.993, 0.261, 7.227], [4.392, 6.401, 15.0], [10.499, 5.392, 13.307], [1.627, 2.932, 8.176], [8.802, 3.104, 6.655], [10.248, 8.781, 9.921], [5.395, 8.51, 7.16], [6.852, 3.969, 9.081], [0.191, 3.479, 10.328], [3.983, 6.4, 10.342], [9.749, 0.4, 6.646], [2.838, 5.842, 6.302], [1.648, 3.067, 9.776], [7.926, 6.315, 10.656], [6.472, 6.929, 10.999], [6.639, 9.308, 7.895], [1.596, 1.596, 5.956], [2.498, 10.22, 14.024], [2.412, 4.269, 6.016], [6.694, 0.054, 11.955], [6.481, 1.516, 9.753], [9.667, 7.594, 5.653], [8.064, 9.692, 5.137], [2.663, 5.899, 9.512], [0.899, 9.18, 8.897], [7.376, 5.182, 8.147], [8.286, 6.129, 9.085], [1.127, 0.181, 14.781], [2.607, 4.357, 10.015], [4.545, 6.549, 22.051], [4.215, 8.299, 23.862], [3.066, 10.049, 23.436], [7.023, 4.799, 23.816], [8.464, 8.3, 19.958], [9.468, 8.302, 23.859], [7.066, 10.053, 21.857], [3.874, 0.218, 14.717], [0.402, 1.299, 22.33], [8.458, 1.238, 20.009], [5.659, 4.798, 22.338], [9.7, 0.898, 16.473], [3.069, 3.049, 23.434], [1.771, 4.805, 23.812], [3.268, 3.421, 17.972], [7.072, 6.543, 21.855], [5.839, 6.492, 18.227], [7.162, 10.087, 19.735], [4.542, 3.049, 22.043], [4.541, 10.052, 22.052], [9.793, 6.553, 22.046], [1.77, 1.299, 23.802], [9.467, 4.805, 23.863], [2.002, 10.101, 19.813], [3.174, 8.446, 19.708], [8.322, 6.55, 23.439], [5.657, 1.302, 22.341], [9.465, 1.295, 23.858], [8.32, 3.05, 23.444], [9.629, 6.436, 14.154], [1.817, 3.053, 21.85], [2.108, 2.999, 19.618], [4.543, 4.81, 18.65], [7.072, 3.05, 21.858], [5.959, 1.317, 20.171], [9.793, 3.053, 22.054], [3.09, 1.152, 19.314], [9.883, 1.272, 18.55], [9.786, 10.05, 22.041], [7.026, 8.299, 23.808], [9.853, 4.652, 18.343], [1.817, 10.046, 21.849], [1.821, 6.549, 21.85], [7.158, 2.949, 19.739], [7.29, 6.641, 19.674], [4.211, 1.304, 23.862], [4.664, 8.172, 18.398], [3.069, 6.548, 23.437], [5.913, 4.75, 20.227], [7.6, 10.344, 16.31], [1.935, 6.476, 19.731], [6.819, 1.53, 15.736], [0.648, 4.822, 20.11], [0.689, 1.34, 20.229], [0.408, 4.804, 22.335], [3.179, 4.773, 20.137], [1.774, 8.301, 23.806], [0.563, 3.009, 18.249], [8.397, 7.083, 17.766], [8.32, 10.049, 23.438], [7.023, 1.304, 23.817], [9.896, 8.356, 18.455], [6.014, 9.908, 17.969], [4.213, 4.795, 23.857], [0.406, 8.303, 22.331], [5.655, 8.301, 22.338], [6.904, 6.544, 14.243], [8.395, 4.906, 19.66], [0.651, 10.062, 18.36], [8.916, 4.745, 16.464], [0.506, 6.486, 18.121], [5.914, 8.328, 20.171], [1.982, 6.94, 16.092], [8.344, 6.624, 15.739], [8.907, 10.152, 14.553], [3.724, 8.812, 16.824], [4.655, 8.598, 14.964], [8.543, 10.03, 18.145], [7.254, 2.1, 13.14], [3.3, 6.421, 18.161], [2.169, 9.462, 10.01], [8.498, 2.634, 10.866], [5.954, 3.345, 18.038], [8.527, 2.837, 18.139], [4.343, 1.311, 17.142], [7.29, 3.444, 16.423], [7.826, 8.62, 13.014], [0.655, 8.183, 20.16], [6.053, 4.118, 14.829], [2.449, 7.156, 12.815]]}, "structure_after_r2SCAN": {"cell_angstrom": [10.5, 10.5, 29.0], "elements": "O Si Si O O Si Si O O Si O O O O O O Si Si O O O O O Si O O O O O Si O O Si Si Si O O O O O Si O Si O O Si O Si O O O O O O Si Si Si O Si O Si O O O O O Si Si Si O O O O O Hf O O O O O Hf O Hf O Hf O O O O Hf O O O O O Hf O Hf Hf O Hf O O Hf Hf O O O O Hf O O Hf O O Hf Hf O Hf Hf O Hf Hf O O O Hf O O O O Hf O Hf O O Hf Hf O O O O O O Sr In O O In O Sr O O O O O Sr In Sr O O In", "tags": "100010010110110111110011000011111010011100101100100110011100101100100111222212212121221211222221122221211212112212211212111111212112211222111111111111111111111111", "positions_angstrom": [[10.109, 3.8, 12.824], [0.858, 0.258, 6.524], [0.683, 7.931, 6.176], [0.767, 7.976, 7.806], [2.53, 8.46, 14.091], [5.648, 7.048, 6.431], [1.409, 3.101, 6.589], [5.27, 5.316, 12.517], [6.904, 7.275, 5.379], [9.915, 10.155, 15.114], [10.398, 5.765, 11.551], [8.52, 2.298, 8.052], [9.521, 8.673, 15.853], [2.421, 0.026, 12.382], [2.857, 6.079, 7.896], [4.242, 0.404, 10.449], [5.806, 5.504, 14.089], [2.676, 0.287, 10.806], [8.785, 7.483, 11.189], [1.379, 6.863, 10.035], [10.346, 3.455, 6.331], [1.143, 9.414, 5.642], [6.504, 8.917, 15.004], [-0.043, 7.498, 10.917], [4.306, 6.373, 5.775], [8.108, 4.556, 6.83], [7.948, 8.412, 7.463], [8.141, 2.042, 5.579], [0.598, 8.161, 12.226], [7.634, 2.573, 9.419], [8.11, 4.899, 11.38], [4.594, 7.856, 12.399], [5.048, 6.56, 11.518], [8.178, 8.204, 5.842], [5.846, 0.256, 10.414], [1.36, 10.481, 8.047], [1.685, 6.778, 5.648], [1.976, 1.731, 10.47], [6.301, 9.488, 9.458], [1.962, 5.539, 13.167], [8.206, 0.493, 6.132], [6.148, 6.028, 7.579], [9.49, 3.978, 11.29], [6.993, 0.261, 7.227], [4.642, 6.275, 14.931], [10.855, 5.318, 13.079], [1.627, 2.932, 8.176], [8.802, 3.104, 6.655], [10.177, 8.807, 9.854], [5.395, 8.51, 7.16], [6.852, 3.969, 9.081], [0.081, 3.624, 10.137], [3.84, 6.469, 10.429], [9.749, 0.4, 6.646], [2.838, 5.842, 6.302], [1.558, 3.117, 9.754], [7.908, 6.285, 10.604], [6.407, 6.843, 10.712], [6.639, 9.308, 7.895], [1.596, 1.596, 5.956], [2.369, 10.114, 13.954], [2.412, 4.269, 6.016], [6.466, 0.166, 11.877], [6.438, 1.549, 9.644], [9.667, 7.594, 5.653], [8.064, 9.692, 5.137], [2.592, 5.918, 9.504], [0.899, 9.18, 8.897], [7.376, 5.182, 8.147], [8.363, 6.073, 9.059], [0.902, -0.062, 14.582], [2.539, 4.384, 10.015], [4.379, 6.384, 21.813], [4.049, 8.133, 23.624], [2.9, 9.884, 23.198], [6.857, 4.634, 23.578], [8.309, 8.14, 19.774], [9.302, 8.136, 23.621], [6.9, 9.887, 21.618], [3.652, 0.17, 14.727], [0.236, 1.134, 22.091], [8.308, 1.099, 19.798], [5.493, 4.633, 22.099], [9.469, 0.769, 16.228], [2.903, 2.883, 23.195], [1.605, 4.639, 23.574], [3.117, 3.271, 17.748], [6.906, 6.378, 21.616], [5.714, 6.319, 18.024], [7.0, 9.941, 19.531], [4.376, 2.884, 21.805], [4.375, 9.886, 21.813], [9.627, 6.387, 21.808], [1.604, 1.134, 23.564], [9.301, 4.639, 23.624], [1.821, 9.932, 19.553], [2.996, 8.275, 19.469], [8.156, 6.384, 23.201], [5.491, 1.136, 22.103], [9.299, 1.13, 23.619], [8.154, 2.885, 23.206], [10.335, 6.075, 14.398], [1.651, 2.888, 21.612], [1.948, 2.843, 19.376], [4.403, 4.645, 18.449], [6.906, 2.884, 21.62], [5.795, 1.154, 19.921], [9.627, 2.888, 21.816], [2.916, 0.983, 19.083], [9.727, 1.121, 18.313], [9.62, 9.884, 21.803], [6.86, 8.133, 23.57], [9.71, 4.536, 18.127], [1.651, 9.881, 21.611], [1.655, 6.383, 21.611], [7.022, 2.796, 19.523], [7.154, 6.461, 19.454], [4.045, 1.138, 23.624], [4.509, 7.973, 18.182], [2.903, 6.383, 23.199], [5.762, 4.583, 20.011], [7.409, 10.164, 16.182], [1.787, 6.329, 19.477], [6.647, 1.378, 15.677], [0.492, 4.682, 19.867], [0.522, 1.15, 19.975], [0.242, 4.638, 22.097], [3.017, 4.613, 19.915], [1.608, 8.136, 23.568], [0.415, 2.862, 18.013], [8.329, 6.819, 17.618], [8.154, 9.883, 23.2], [6.857, 1.138, 23.579], [9.702, 8.199, 18.282], [5.903, 9.72, 17.716], [4.047, 4.63, 23.618], [0.24, 8.137, 22.093], [5.489, 8.135, 22.099], [7.168, 6.432, 14.036], [8.248, 4.726, 19.463], [0.503, 9.864, 18.047], [8.843, 4.59, 16.25], [0.418, 6.363, 17.841], [5.753, 8.18, 19.935], [2.088, 6.514, 15.698], [8.642, 6.542, 15.498], [8.672, 10.37, 14.08], [3.581, 8.591, 16.608], [4.556, 8.468, 14.787], [8.411, 9.888, 18.001], [7.354, 1.928, 13.188], [3.186, 6.244, 17.94], [2.128, 9.456, 10.033], [8.488, 2.611, 10.843], [5.823, 3.215, 17.826], [8.4, 2.699, 17.94], [4.236, 1.187, 16.953], [7.2, 3.322, 16.257], [7.458, 8.712, 12.778], [0.483, 8.03, 19.928], [6.207, 3.996, 14.561], [2.469, 7.418, 12.275]]}, "run_times": ["melt and quench of 2 cells with the learned potential PET-MAD, 64 runs (162 atoms): 3,182 to 5,678 s each on 4 vCPUs (AMD EPYC, Intel Xeon).", "r²SCAN relaxation, 128 runs (162 atoms): 132 to 921 s each on 16 vCPUs (AMD EPYC, Intel Xeon).", "HSE06 single point, 4 runs (162 atoms): 503 to 770 s each on 16 vCPUs (AMD EPYC)."]}